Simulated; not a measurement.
{"step": "Si2Cl6* → 2 SiCl3*", "covered_by": "Br*, 10 in the cell, or 6.5 a nm²", "face": "TaSi₂(10-12)", "about": "Part of a network of reactions for the thermal atomic layer deposition of TaSi2 on itself. The slab was cut from the crystal at rev-vdW-DF2's lattice (a = 4.800, c = 6.586 Å), and is 7.6 Å thick, with its lowest 52% of atoms held and Si outermost. In rev-vdW-DF2 it had the lowest surface energy of 24 endings of 6 low-index faces that aren't polar, each in its smallest cell, at chemical potentials midway between those of the film's equilibria with its two neighbouring solids. In rev-vdW-DF2's tests of this slab with Cl, CO and an adatom, a finer k-mesh than the energies' moved an energy of adsorption by up to 0.009 eV (0.6%), a wider cell (where the site was the same) by 0.01 eV (0.7%), and more held layers by 0.06 eV (3.8%), where the percentages are of those energies' mean size.", "method": "Plane-wave PAW DFT in our DFT code. rev-vdW-DF2 made the structures and vibrations, from starts that learned potentials proposed, and r²SCAN+rVV10, optB88-vdW and RPBE are single points on those structures. optB88-vdW is close kin to rev-vdW-DF2, so their agreement shows little. RPBE has no dispersion, so it binds large fragments too weakly, to the slab and to each other. A star marks what is adsorbed. Energies are electronic, with no zero-point energy unless they say so. PET-MAD ran with D3 dispersion. The slab is Ta27Si60, with its lowest 45 atoms held, in a cell of 1.53 nm² by 27.5 Å, with a dipole correction. Its k-mesh is 2×2 shifted for structures and 3×3 shifted for energies, which are extrapolated from a Gaussian smearing of 0.2 eV. Each energy had a search for lower electronic states. rev-vdW-DF2's also tested for a magnet, and the other methods have spin only where it found one. In a bond or a structure the slab's atoms are marked (s) and the layer's (l), and z is from the slab's highest atom under the layer alone. Atoms count as bonded within 1.22 times the sum of their covalent radii plus 0.1 Å, and hollows of different stacking aren't told apart. Wavenumbers are with the slab held still, so by the reduced mass the stretch of a bond to one of its atoms is too low, by up to about half where that atom is much the lighter. The layer is held still too, so the stretch of a heavy atom's bond to one of its light atoms can be several times too low. The layer's copies are spectators, and whatever the equation names is added to them. Every structure has that same count, which stay whole on the slab but are arranged anew, and its energy is taken against the layer alone, as its own search arranged it, which needn't be the lowest way. What is added can squeeze the spectators into the rest of a small cell, which can cost more than on a wide face at this coverage. Only a metal atom that is added, bare or in a complex, may bond to spectators, and not if one of its ligands is their like. Any other bond to one counts as another species, and so as another step. Whether such a layer would form, or last at a process's temperature, isn't tested here. Each reactant and product is at its lowest found, in a cell of its own with the whole layer. But Si2Cl6* was sought by landing the free molecule, so a lower form may lie behind a barrier. A path may pass through such a form, and the values still count from the given one.", "the_layer_alone_in_rev-vdW-DF2": {"copies_by_their_bonds": {"Br to 1 Si and 1 Ta": 6, "Br to 1 Si": 4}}, "search": "The learned potential PET-MAD began 36 scans and 80 guesses with the bonds half made, tried tops in 80 further arrangements of the spectators, and refined the lowest. DFT tried 1 of its lowest paths, and a lower one may exist. Moves between sites, of the spectators too, are taken to be faster than the step.", "known_errors": ["Against 15 barriers of small molecules on Ru, Rh, Ir and NiAl, derived from measurements (three are those of functionals that match molecular beams, one of them RPBE), the mean absolute error was 0.41 eV (46% of the mean size) in rev-vdW-DF2, 0.50 (55%) in r²SCAN+rVV10, 0.35 (39%) in optB88-vdW and 0.16 (18%) in RPBE. On average rev-vdW-DF2 put the 7 from the gas 0.56 eV (77%) too low, the 5 splittings on the surface 0.29 eV (31%) too low and the 3 recombinations 0.28 eV (22%) too high. In rev-vdW-DF2, 29 differences between them of over 0.2 eV (0.87 on average) were 58% off, and 86% had the right sign. So rev-vdW-DF2 missed our pass mark (0.2 eV and 25%, with differences under 50% off and 85% right in sign). RPBE met it. Trends between faces are barely tested. No measured case had a halogen, a precursor or a large ligand, or was on Mo or a silicide.", "That check is of clean faces. Among spectators only two values were checked, water's binding among O on Ru and CO's barrier to burning among O on Rh (with 0.44 of a layer, against the measured 0.5), and the mean absolute error was 0.18 eV (20% of the mean size) in rev-vdW-DF2, 0.33 (37%) in r²SCAN+rVV10, 0.18 (21%) in optB88-vdW and 0.27 (30%) in RPBE. These are too few for a pass.", "A lower arrangement may exist. A fragment that is no step's reactant has seldom had such a start.", "Of 161 random states and tops on covered faces, a search twice as long from another seed found one lower by over 0.1 eV for 29 (18%), by 1.12 eV at most, and only a higher one for 25. It found one for 1 of the 2 that had none.", "In 14 random cases with no spin in the narrower cells, VASP's r²SCAN+rVV10 gave the saddles' heights over their two ends within 0.008 eV of this program's on average (1.0% of their mean size), and 0.04 eV at worst."], "outcome": "The top is a saddle that was converged on DFT's forces, with a negative curvature along its mode. DFT relaxations from its two sides gave the structures before and after it. Those could stop at 0.05 eV/Å, so either may be a shelf and no true minimum.", "top_above_the_reactants_eV": {"covered": {"rev-vdW-DF2": 3.17, "r²SCAN+rVV10": 3.71, "optB88-vdW": 3.19, "RPBE": 4.66, "range": "1.49 eV, 40% of their mean size (0.54 eV without RPBE)"}, "clean": {"rev-vdW-DF2": 0.61, "r²SCAN+rVV10": 0.92, "optB88-vdW": 0.66, "RPBE": 1.25}}, "top_above_the_free_molecule_eV": {"covered": {"rev-vdW-DF2": 2.72, "r²SCAN+rVV10": 3.22, "optB88-vdW": 2.55, "RPBE": 5.01, "range": "2.46 eV, 73% of their mean size (0.67 eV without RPBE)", "signs": "agree"}, "clean": {"rev-vdW-DF2": 0.09, "r²SCAN+rVV10": 0.37, "optB88-vdW": -0.01, "RPBE": 1.67}}, "rise_of_the_top_from_the_clean_face_eV": {"rev-vdW-DF2": 2.63, "r²SCAN+rVV10": 2.85, "optB88-vdW": 2.55, "RPBE": 3.35, "range": "0.80 eV, 28% of their mean size (0.30 eV without RPBE)", "signs": "agree"}, "rates": {"about": "By transition-state theory, at kT/h over the highest in free energy of the top and the two sides, with no tunnelling, diffusion or count of equivalent paths. Where two fragments meet, a constant is per site, and is to be multiplied by both coverages. The adsorbate's atoms vibrate harmonically on a rigid slab, with imaginary modes and those under 50 cm⁻¹ raised to that, which understates the entropy of what is loosely bound. They leave out the layer's own vibrations and the entropy of its arrangements. The products apart have no energy here, so no rise to them is counted.", "°C": [200, 300, 400], "forward": {"rev-vdW-DF2_zero_point_change_to_the_top_eV": -0.05, "rev-vdW-DF2_prefactor_over_the_top_at_300_°C_per_s": "4.1e+12", "log10_rate_constant_per_s": {"rev-vdW-DF2": [-20.6, -14.7, -10.6], "r²SCAN+rVV10": [-26.4, -19.5, -14.7], "optB88-vdW": [-20.9, -15.0, -10.8], "RPBE": [-36.5, -27.9, -21.8], "range": [15.9, 13.2, 11.2], "range_without_RPBE": [5.8, 4.8, 4.1]}}, "from_the_gas": {"about": "Of an ideal gas that is trapped at every collision, and then either leaves or takes this step, on 15 sites a nm². It assumes a free way to where the path begins, which may be a ready hole in the layer, so the real chance may be orders of magnitude lower.", "collisions_per_site_and_s_at_10_Pa": [4900.0, 4500.0, 4100.0], "log10_chance_per_collision_if_the_way_in_is_free": {"rev-vdW-DF2": [-33.6, -28.4, -24.7], "r²SCAN+rVV10": [-38.9, -32.8, -28.4], "optB88-vdW": [-31.8, -26.9, -23.4], "RPBE": [-58.1, -48.6, -41.9], "range": [26.3, 21.7, 18.5], "range_without_RPBE": [7.1, 5.9, 5.0]}}}, "in_rev-vdW-DF2": {"apart": {"Si2Cl6*": "it lies clear of the slab"}, "along_the_path": {"before": {"eV_against_the_top_on_the_structures_mesh": -0.01, "parting_Si2–Si5_Å": 2.59, "bonded": "Cl to 1 Si and 1 Ta; Si to 1 Si"}, "top": {"eV_against_the_top_on_the_structures_mesh": 0.0, "parting_Si2–Si5_Å": 2.83, "bonded": "Cl to 1 Si and 1 Ta; Si to 1 Si"}, "after": {"eV_against_the_top_on_the_structures_mesh": -0.56, "parting_Si2–Si5_Å": 4.63, "bonded": "Cl to 1 Si and 1 Ta; Si to 1 Si"}}, "at_the_top": {"bonds_to_the_slab_Å": {"Cl3–Si(s)": [2.31], "Cl3–Ta(s)": [2.74], "Si5–Si(s)": [2.48]}, "own_bonds_Å": {"Cl1–Si2": 2.1, "Si2–Cl3": 2.59, "Si2–Cl4": 2.09, "Si2–Si5": 2.83, "Si5–Cl6": 2.11, "Si5–Cl7": 2.09, "Si5–Cl8": 2.1}, "bader_charge_e": -0.78, "bader_charges_e": {"Cl1": -0.71, "Si2": 1.51, "Cl3": -0.65, "Cl4": -0.71, "Si5": 1.94, "Cl6": -0.73, "Cl7": -0.72, "Cl8": -0.7}, "work_function_eV": {"the_layer_alone": 5.16, "with_it": 5.57}, "wavenumbers_cm-1": "22i 27 41 46 53 60 71 77 86 91 106 136 143 157 187 190 200 225 257 430 463 477 488 516", "to_the_nearest_spectators_Å": ["Cl6–Br(l) 3.27", "Si5–Br(l) 3.35", "Cl6–Br(l) 3.47"], "structure_Å": "Cl1 0.00 0.00 4.60; Si2 1.95 -0.40 3.92; Cl3 1.55 0.63 1.58; Cl4 3.04 1.18 4.75; Si5 3.10 -2.89 3.25; Cl6 3.90 -4.82 2.94; Cl7 4.82 -1.88 3.90; Cl8 1.88 -3.37 4.89; Ta(s) 1.52 -0.65 -0.85; Si(s) 2.44 1.80 -0.21; Si(s) 2.26 -2.54 0.94; Br(l) 6.42 -6.48 1.65; Br(l) -0.04 -2.64 2.11; Br(l) 3.33 -7.38 0.66"}}, "notes": ["Past the top further bonds part, to give SiCl3* + SiCl2* + Cl*, so the path doesn't end at the equation's products.", "In RPBE the reactant lies above the free molecule at this structure, so barriers and rates from that state mean little there."], "notes_on_the_results": {"doubts": ["The top, with the layer, moves an atom of the slab by about 1.42 Å, so it doesn't simply lie on the face as that was cut."]}, "run_times": ["a search for a fragment's layers with the learned potential PET-MAD (109 atoms): 3,110 s on 16 vCPUs (AMD EPYC).", "anneals by molecular dynamics, and relaxations with a learned potential, and not DFT (97 atoms): 103 s on one shared H100.", "relaxations with a learned potential, and not DFT (97 atoms): 1 s on one shared H100.", "rev-vdW-DF2 relaxation of a slab in our DFT code, 5 runs (97 atoms): 126 to 449 s each on 16 vCPUs (AMD EPYC, Intel Xeon).", "rev-vdW-DF2 single point on a slab in our DFT code, with a search for lower electronic states, 4 runs (97 to 105 atoms): 44 to 1,095 s each on 16 vCPUs (AMD EPYC, Intel Xeon).", "a search for a fragment's poses with the learned potential PET-MAD (95 atoms): 950 s on 16 vCPUs (AMD EPYC).", "a search for a step's saddles with the learned potential PET-MAD, 2 runs (95 to 105 atoms): 3,735 to 3,819 s each on 16 vCPUs (AMD EPYC, Intel Xeon).", "a search for a fragment's poses among spectators with the learned potential PET-MAD (105 atoms): 561 s on 16 vCPUs (AMD EPYC).", "rev-vdW-DF2 search for a saddle and its ends in our DFT code, with the learned potential PET-MAD choosing the steps (105 atoms): 1,072 s on 16 vCPUs (Intel Xeon).", "r²SCAN+rVV10 single point on a slab in our DFT code, with a search for lower electronic states, 2 runs (97 to 105 atoms): 391 to 620 s each on 16 vCPUs (Intel Xeon).", "optB88-vdW single point on a slab in our DFT code, with a search for lower electronic states, 2 runs (97 to 105 atoms): 82 to 136 s each on 16 vCPUs (AMD EPYC, Intel Xeon).", "RPBE single point on a slab in our DFT code, with a search for lower electronic states, 2 runs (97 to 105 atoms): 141 to 177 s each on 16 vCPUs (Intel Xeon).", "rev-vdW-DF2 force constants of an adsorbate by finite differences in our DFT code, 2 runs (105 atoms): 974 to 2,156 s each on 16 vCPUs (Intel Xeon)."]}